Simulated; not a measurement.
{"formula": "Co5Ni6Pd", "space_group": "Cmmm", "property": "orbital make-up of the electronic states", "method": {"name": "r²SCAN, with Löwdin's projections of the states", "program": "our DFT code", "known_error": "In our tests on 61 crystals, our DFT code and VASP agreed within 0.05 eV on a centre and 1 point on a share nine times in ten, but another choice of orbitals often changes a share by 10 to 60% of itself, and typically moves a centre by 0.1 eV, or by 0.3 for an early metal's d and 0.7 for a metal's p."}, "notes": ["Our DFT code projects the states on free atoms' orbitals, made orthogonal by Löwdin's method, and our own script averages over energy, so counts and shares are approximate.", "A shell's centre is the mean energy of the middle 80% of its filled states, over all its element's atoms, and its marks are the means around their 10% and 90% points. Its count includes its share of the bonds, so a formally empty shell has one too.", "Energies are from the Fermi level, and states are counted down to −12 eV. A shell may have gaps between its marks, so its centre is a mean and needn't be a level. Weight in a distant band can pull a mark far out, and the centre too.", "Densities of states are of both spins, and are converged to about 5%, except beside narrow peaks and in dips. Those at the Fermi level are averaged over about 0.1 eV, so beside a steep edge they take in its tail.", "The rest of the states lies in shells that aren't named, such as most elements' outer s, or in no orbital, as between the atoms. Most metals' empty p shells aren't projected on, so their neighbours' counts and shares take in part of that weight.", "The remaining notes are on the crystal's structure and ground state.", "r²SCAN puts the magnetic metals Cr, Fe and Co too low in energy beside many of their compounds, so one that has been made can seem unstable, most of all where that element is among its competing phases.", "r²SCAN can give a metal moments that are too large, or that the real one lacks, and can choose the wrong order."], "structure": {"cell": {"a": 3.518, "b": 10.4, "c": 7.229}, "sites": [["Co", "2a", 0, 0, 0], ["Co", "4i", 0, 0.3343, 0], ["Co", "4j", 0, 0.3229, 0.5], ["Ni", "4l", 0, 0.5, 0.2425], ["Ni", "8n", 0, 0.1691, 0.2436], ["Pd", "2d", 0, 0, 0.5]], "relaxed_in": "r²SCAN", "starting_structure": "a calculated one from the Alexandria database"}, "values": {"filled_shells": {"Co 3d": {"electrons_per_atom": 7.7, "centre_eV": -3.01, "lower_mark_eV": -5.1, "upper_mark_eV": -0.9}, "Ni 3d": {"electrons_per_atom": 8.8, "centre_eV": -2.35, "lower_mark_eV": -4.4, "upper_mark_eV": -0.9}, "Pd 4d": {"electrons_per_atom": 9.3, "centre_eV": -3.85, "lower_mark_eV": -5.6, "upper_mark_eV": -1.3}}, "states_at_the_fermi_level_per_eV_per_atom": 0.72, "mean_states_per_eV_per_atom_in_ranges_from_the_fermi_level": {"−1.5 to 0 eV": 1.36, "−0.3 to 0 eV": 0.78, "0 to 0.3 eV": 0.88, "0 to 1.5 eV": 0.92}, "shares_at_the_fermi_level_percent": {"Co 3d": 45, "Ni 3d": 37, "Pd 4d": 5, "the rest": 13}, "states_at_the_fermi_level_per_eV_per_atom_of_its_element": {"Co 3d": 0.79, "Ni 3d": 0.53, "Pd 4d": 0.4}}, "ground_state": {"method": "r²SCAN", "program": "our DFT code", "energy_above_hull_meV_per_atom": 33, "magnetic_order": "ferromagnetic"}, "notes_on_the_results": {"notes": ["Within 1.5 eV of the Fermi level the density of states, per eV and atom and averaged over about 0.1 eV, is highest (2.97) at −1.45 eV. Within 1.5 eV of the Fermi level it is lowest (0.34) at the upper end of that range."]}, "run_times": {"this_property": ["Our DFT code, r²SCAN single point with density of states (12 atoms, 605 k-points, 3,600-point k-mesh for the density of states, spin-polarised): 3.1 min on 16 vCPUs (Intel Xeon)."]}}